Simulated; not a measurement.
{"formula": "Ba3WO6", "space_group": "C2/m", "property": "Seebeck coefficient against doping and temperature", "of": {"carriers": "holes"}, "method": {"name": "Boltzmann equation at a constant relaxation time, on HSE06's bands with spin–orbit coupling, as our own script fitted them to its levels and r²SCAN's", "program": "The DFT code and BoltzTraP2 26.3.1", "known_error": "In our only tests with gaps over 1 eV in r²SCAN, on three oxides and TiCoSb, whose gaps reach 2.2 eV, it fell short of all 14 measured coefficients, typically by a third."}, "notes": ["BoltzTraP2 interpolated the bands from 190 k-points that symmetry leaves distinct, and misses further points near the edges by about 1 meV.", "Each mass is that of one parabolic band with as many holes and the same conductivity or Seebeck coefficient.", "The values without an axis are for grains of all orientations side by side. In so low a symmetry the axes are the conductivity's principal ones, which are found anew at each doping and temperature.", "While one sign of carrier conducts, the coefficient depends on how the relaxation time changes with energy, and not on its length. The second set of values has scattering in proportion to the density of states, which in doped crystals missed measurements by more, nearly always falling short, and sometimes had the wrong sign.", "Doping only moves the Fermi level in the static crystal's bands, which is crude at 10²¹ per cm³. Phonon drag and polarons are left out, and whether the crystal can be so doped or so heated isn't calculated.", "The remaining notes are on the crystal's structure and ground state.", "In a wide-gap oxide of Ti, V, Nb, Ta, Mo or W, the gap in r²SCAN is typically 0 to 15% below the measured edge of absorption, by our tests."], "values": {"net_doping_per_cm3": [1e+18, 1e+19, 1e+20, 1e+21], "seebeck_coefficient_microvolt_per_K": {"300 K": [578, 381, 193, 77], "600 K": [695, 497, 304, 147], "900 K": [774, 575, 380, 200]}, "seebeck_coefficient_with_scattering_by_density_of_states_microvolt_per_K": {"300 K": [521, 324, 140, -6], "600 K": [612, 414, 219, 44], "900 K": [678, 480, 283, 97]}, "seebeck_coefficient_by_axis_microvolt_per_K": {"best conducting": {"300 K": [578, 381, 193, 90], "600 K": [706, 508, 316, 158], "900 K": [780, 582, 386, 203]}, "second": {"300 K": [578, 380, 192, 52], "600 K": [676, 478, 284, 121], "900 K": [753, 555, 359, 183]}, "third": {"300 K": [578, 381, 194, 86], "600 K": [704, 506, 314, 161], "900 K": [788, 590, 394, 216]}}, "conductivity_over_relaxation_time_1e18_per_ohm_m_s": {"300 K": [0.014, 0.14, 1.4, 11], "600 K": [0.011, 0.11, 1.1, 8.4], "900 K": [0.0076, 0.076, 0.75, 6.4]}, "conductivity_over_relaxation_time_by_axis_1e18_per_ohm_m_s": {"best conducting": {"300 K": [0.018, 0.18, 1.8, 14], "600 K": [0.014, 0.14, 1.4, 12], "900 K": [0.01, 0.1, 1.0, 8.9]}, "second": {"300 K": [0.016, 0.16, 1.6, 10], "600 K": [0.012, 0.12, 1.1, 7.7], "900 K": [0.0073, 0.073, 0.71, 5.6]}, "third": {"300 K": [0.0092, 0.092, 0.9, 7.0], "600 K": [0.0073, 0.072, 0.71, 5.8], "900 K": [0.0053, 0.053, 0.52, 4.6]}}, "fermi_level_below_the_valence_band_top_eV": {"300 K": [-0.11, -0.05, 0.02, 0.15], "600 K": [-0.29, -0.17, -0.04, 0.11], "900 K": [-0.51, -0.33, -0.15, 0.05]}, "conductivity_mass_in_electron_masses": {"300 K": [2.0, 2.0, 2.0, 2.7], "600 K": [2.6, 2.6, 2.6, 3.4], "900 K": [3.7, 3.7, 3.8, 4.4]}, "seebeck_mass_in_electron_masses": {"300 K": [1.9, 1.9, 1.9, 2.7], "600 K": [2.4, 2.4, 2.4, 3.0], "900 K": [2.9, 2.9, 3.0, 3.2]}, "highest_power_factor_over_relaxation_time_1e10_W_per_m_K2_s": {"300 K": 6.2, "600 K": 18, "900 K": 26}, "doping_at_that_power_factor_per_cm3": {"300 K": 1e+21, "600 K": 1e+21, "900 K": 1e+21}, "seebeck_coefficient_at_that_power_factor_microvolt_per_K": {"300 K": 77, "600 K": 147, "900 K": 200}, "with_a_coefficient_of_at_least_100_microvolt_per_K": {"highest_power_factor_over_relaxation_time_1e10_W_per_m_K2_s": {"300 K": 5.7}, "doping_at_that_power_factor_per_cm3": {"300 K": 3e+20}, "seebeck_coefficient_at_that_power_factor_microvolt_per_K": {"300 K": 128}}, "gap_of_these_bands_eV": 4.02}, "structure": {"cell": {"a": 10.536, "b": 6.11, "c": 6.317, "beta": 123.55}, "sites": [["Ba", "2a", 0, 0, 0], ["Ba", "4i", 0.2435, 0, 0.7283], ["W", "2d", 0, 0.5, 0.5], ["O", "4i", 0.2951, 0, 0.1988], ["O", "8j", 0.0583, 0.2774, 0.3519]], "relaxed_in": "r²SCAN", "starting_structure": "a calculated one from the Alexandria database"}, "ground_state": {"method": "r²SCAN", "program": "dft", "energy_above_hull_meV_per_atom": 30, "magnetic_order": "none"}, "notes_on_the_results": {"notes": ["The bands are r²SCAN's, corrected by a fit to HSE06's own levels at 55 k-points. Near the edges the fit misses a point that is left out of it by about 2 meV, on average.", "The bands have a gap of 4.02 eV, against a gap of 3.03 eV in r²SCAN with spin–orbit coupling.", "Within 0.3 eV of their top, the valence bands have maxima at the zone-boundary point k = (0, 0, 0.5) (one valley) and at a point near k = (0, 0.31, 0.5) (2 valleys, 0.27 eV lower). Here k is in the reciprocal axes of the conventional cell. Valleys with a barrier of under 15 meV between them count as one.", "The highest power factor is sought among the dopings of 10¹⁷ to 10²¹ per cm³ that give the coefficient the carriers' own sign, and leave the Fermi level within 0.5 eV of the gap. At 300, 600 and 900 K it is still rising at one of those limits. At 300 K its coefficient is under 100 μV/K in size, so the carriers' own conduction of heat would leave a poor thermoelectric.", "The remaining notes are on the crystal's structure and ground state.", "The crystal lies 30 meV per atom above another structure of this formula, one built by analogy with a form of Sr₃WO₆, in space group P1."]}, "run_times": {"this_property": ["r²SCAN+SOC single point with band energies, 4 runs (10 atoms, 48 k-points): from 7 s (bands at 10 k-points) to 22 s (bands at 140 k-points) on 16 vCPUs (AMD EPYC), summing to 56 s.", "Gaussian-process model of a hybrid's correction to the bands, 3 runs: 1 to 2 s each on 4 vCPUs (Intel Xeon), summing to 4 s.", "HSE06+SOC single point with band energies, 2 runs (10 atoms, 3×3×3 k-mesh, light settings): 61 s (bands at 25 k-points) and 61 s (bands at 20 k-points) on 16 vCPUs (AMD EPYC).", "BoltzTraP2, band interpolation and Boltzmann transport (10 atoms, 12 bands, 190 irreducible k-points): 7 s on 4 vCPUs (Intel Xeon).", "BoltzTraP2, band interpolation and search for valleys (10 atoms, 12 bands, 190 irreducible k-points): 3 s on 4 vCPUs (Intel Xeon).", "Together these used 48 vCPU-minutes."]}}